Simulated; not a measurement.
{"property": "binding of a point defect to a dislocation", "host": "AlAs", "host_structure": "zinc-blende", "dislocation": "90° Shockley partial", "burgers_vector": "1/6⟨112⟩, 2.32 Å long", "line": "⟨110⟩", "glide_plane": "{111}", "core": "As core", "form": "glide set, with the double-period reconstruction", "defect": "Au in place of Al", "series": ["Substitutes for Al, and its vacancy, at the 90° Shockley partial (As core; double period) in AlAs, by defect", "Au in place of Al at the dislocations of AlAs, by dislocation"], "definition": "The defect's energy in the perfect crystal less that at its best place found at the core, each over the same cell without it, so that a positive value means attraction. The defect is defined by the atoms added and removed, and may take any shape. The main value has the Fermi level at the middle of each method's own gap, and on each side the charge that HSE06 makes stable there, among those found. The cores' own bands keep their filling.", "cell": "A periodic cell of 576 atoms, 16.1 Å long along the line, has two straight dislocations of opposite sign, joined by a ribbon of intrinsic stacking fault. Each lies 20 Å from the nearest other, and the cell was strained to cancel its mean stress, except along the line. The two cores are chemically unlike, and can carry opposite charges, which shifts each one's electrostatic potential. One dislocation takes the defect.", "method": "Plane-wave PAW DFT in our DFT code, at 0 K, with no vibrations or spin–orbit coupling. Every run has a cutoff of 330 eV (the middle of its fade, and below the program's default for many elements), with our DFT code's larger frozen core for As, and Gaussian smearing of 0.01 eV. r²SCAN relaxed the structures, at its own lattice. The values in HSE06 and a dielectric-dependent r²SCAN hybrid (12.1% exact exchange, which is 1/ε∞ in r²SCAN) are single points on those. Each supercell's energy follows our DFT code's search for lower electronic states, magnetic ones included. The reference is a perfect supercell of 576 atoms with the same length along the line. Forces are under 0.02 eV/Å, at the k-point (¼, ¼, ¼). Charged cells have Kumagai and Oba's correction, with r²SCAN's static permittivity (a mean of 10.3), and the two cells are aligned by the potential at the atoms farthest from the cores. A charge counts only where our own test finds its carriers bound to the defect, and not spread through the cell or along a core. A carrier that only a hybrid's own relaxation would trap is missed.", "search": "At the core the learned potential PET-MAD made 65 relaxations, from unlike sites and from random leaps. At each charge of the main search another learned potential relaxed 45 starts. DFT relaxed 22 structures: the lowest of those and some sites picked for their strain or bonding, and at other charges its own lowest and some with a bond opened. The perfect crystal was searched likewise, with 7 in DFT.", "known_errors": "This kind of calculation missed its small check against measurements. In Si, r²SCAN binds neutral O 44% and neutral B 90% more strongly than measured, and neutral Au 53% more weakly, though measurements average over sites. A weaker check of sites, mostly against images of nitride alloys, passed with 9 of 10: in eight cases in GaN, AlN and diamond (four from one experiment) r²SCAN puts the solute on the observed side of the core, as its size alone would, and in GaN it picks the dislocation that gathers more Al, but not the one that gathers more Mg. Binding energies in other hosts, and the charge levels, are unchecked. In 15 repeats, a cell with 1.8 times the atoms changed r²SCAN's binding by 0.025 eV (3%) on average, and by up to 0.08 eV (20%) for a charged dopant in GaAs. In 5, a longer line changed it by 0.016 eV (1%) on average. In 29 random cases, two searches from different seeds, one twice as wide and neither with exchanges of atoms, gave main values within 0.05 eV in 25. For a vacancy and an interstitial in SiC they differed by 0.6 and 0.7 eV (19 and 66%). In 6 cases the energy at some charge differed by over 0.1 eV, so the other charges and the levels are less sure. On 67 bindings in 14 semiconductors, r²SCAN in VASP differed by 0.024 eV (2%) on average, and at most by 0.18 eV (43%), for Cu in InP. That leaves out five in which VASP ended in another spin state, and those in which it gave no value. In 58 tests of r²SCAN, PBEsol and RPBE on small cells, these settings gave forces within 0.5% of those at 600 eV with the default cores.", "doubts": ["A charged defect's binding here includes the electrostatic potential of a charged line, which depends on the distance to the other core, and in a real crystal on its screening."], "charge": {"at_the_core": -1, "in_the_perfect_crystal": -1}, "binding_energy_eV": {"r²SCAN": 1.37, "HSE06": 1.38, "dielectric-dependent r²SCAN hybrid": 1.41}, "agreement": "All find attraction. They span 0.04 eV, or 3% of their mean size.", "by_charge": {"+2": {"r²SCAN at the core": "not calculated", "r²SCAN in the perfect crystal": "4 As at 2.53 Å, 0.0 μB, and metastable, as freeing carriers to a band gains 0.20 eV"}, "+1": {"r²SCAN at the core": "changes the other dislocation's bonds, probably by passing carriers to it", "r²SCAN in the perfect crystal": "4 As at 2.54 Å, 3.0 μB"}, "0": {"r²SCAN at the core": "leaves holes in a band", "r²SCAN in the perfect crystal": "4 As at 2.51–2.54 Å, 0.0 μB"}, "−1": {"r²SCAN at the core": "4 As at 2.51–2.58 Å, 1.0 μB", "r²SCAN in the perfect crystal": "4 As at 2.52–2.53 Å, 1.0 μB", "binding_eV": {"r²SCAN": 1.37, "HSE06": 1.38}}, "−2": {"r²SCAN at the core": "4 As + 1 Al at 2.47–2.87 Å, 0.0 μB", "r²SCAN in the perfect crystal": "4 As at 2.52–2.53 Å, 0.0 μB", "binding_eV": {"r²SCAN": 1.56, "HSE06": 1.53}}, "−3": {"r²SCAN at the core": "4 As at 2.52–2.59 Å, 1.0 μB, but not stable while the clean core is neutral, so the core itself may hold these carriers", "r²SCAN in the perfect crystal": "not calculated"}}, "charge_levels": {"about": "Transitions between the charges that count, in eV above the perfect crystal's valence edge, so with no shallow, hydrogen-like ones. HSE06 has only the charges that r²SCAN makes stable, or nearly so, in or near its gap, at the core or in the crystal. The core's are given only within the window in which the clean core stays neutral, as judged by the clean array's bands and by opening a bond to trap two carriers. Here it's narrowed by a deeper trap, which separate runs found by relaxing a guest's charged form without the guest.", "r²SCAN": {"crystal's_gap": 1.81, "in_the_perfect_crystal": {"+1/0": 0.22, "0/−1": 0.6, "−1/−2": 1.09}, "window": [0.78, 0.96], "at_the_core": {"−1/−2": 0.9}, "binding_eV_with_the_Fermi_level_at_the_window's_ends": [1.37, 1.43]}, "HSE06": {"crystal's_gap": 2.09, "in_the_perfect_crystal": {"+1/0": 0.33, "0/−1": 0.72, "−1/−2": 1.21}, "window": [0.77, 1.23], "at_the_core": {"−1/−2": 1.06}, "binding_eV_with_the_Fermi_level_at_the_window's_ends": [1.38, 1.53]}}, "structures_in_r²SCAN": {"about": "Of the main states. Atoms are given in Å from the guest, with z along the line, and at the core y normal to {111}. The crystal's nearest neighbours are 2.46 Å apart. A Löwdin charge depends on its basis, and suits only a comparison of the two places.", "clean_core": {"period_ang": 8.03, "in_8.03_ang_of_line": {"rings_of_3_4_5_or_7_atoms": {"5": 4, "7": 8}, "atoms_without_their_four_usual_neighbours": {"As bonded to 3 Al and 1 As": 4}}, "shortest_and_longest_bonds_ang": {"Al–As": [2.39, 2.56], "As–As": [2.51, 2.51]}, "least_and_greatest_bond_angle_deg": [94, 133]}, "at_the_core": {"ang_from_the_core's_middle": 0.8, "side": "away from the extra half-plane (stretched)", "clean_site's_Voronoi_volume_percent_over_the_crystal's": 2.6, "clean_site's_neighbours": {"As": 4}, "electron's_potential_energy_at_the_clean_site_over_the_far_atoms'_eV": -0.67, "nearest_atoms": "4 As at 2.51–2.58 Å", "ang_off_its_site": 0.08, "host_atoms_that_moved_over_0.3_bonds": 0, "Lowdin_charge_e": 0.64, "moment_added_to_the_cell_muB": 1.0, "guest's_Hirshfeld_moment_muB": 0.17, "charge_correction_eV": 0.09, "atoms": ["Au 0.00 0.00 0.00", "As 1.37 -0.98 -1.86", "As -2.24 -1.04 -0.58", "As 0.83 2.38 -0.42", "As 0.04 -1.05 2.36", "Al -0.38 3.12 1.55", "Al -3.33 -0.08 1.35", "Al 0.59 -3.42 1.75", "As 3.69 -1.05 -0.83", "As -2.81 2.36 1.48", "Al -0.36 3.17 -2.43", "Al -3.08 -0.07 -2.61", "As -2.25 -1.09 3.30", "Al 0.84 -3.40 -2.32", "Al 1.49 -0.01 3.97", "Al -2.61 -3.44 -0.53", "Al 1.56 0.01 -4.13"]}, "in_the_perfect_crystal": {"nearest_atoms": "4 As at 2.52–2.53 Å", "ang_off_its_site": 0.02, "host_atoms_that_moved_over_0.3_bonds": 0, "Lowdin_charge_e": 0.66, "moment_added_to_the_cell_muB": 1.0, "guest's_Hirshfeld_moment_muB": 0.23, "charge_correction_eV": 0.08, "atoms": ["Au 0.00 0.00 0.00", "As 0.10 2.52 -0.01", "As -2.34 -0.94 -0.01", "As 1.16 -0.82 2.10", "As 1.15 -0.82 -2.10", "Al -3.43 -0.05 1.98", "Al -1.10 3.25 1.98", "Al -3.44 -0.05 -1.99", "Al -1.10 3.26 -1.99", "Al 3.44 -0.01 -2.02", "Al 3.45 -0.01 2.02", "Al 1.15 -3.25 -2.02", "Al 1.16 -3.25 2.02", "Al 0.03 -0.02 4.05", "Al 0.02 -0.02 -4.07", "Al 2.36 3.32 0.00", "Al -2.34 -3.34 0.00"]}}, "run_times": ["r²SCAN relaxation of the host alone in the dipole's cell, with a search for lower electronic states, in our DFT code (576 atoms): 30 s on one H100.", "a search of a defect's sites and shapes, with the learned potential PET-MAD, 2 runs (576 atoms): 135 to 161 s each on 16 vCPUs (Intel Xeon).", "r²SCAN relaxation of the defect in the dipole's cell, with a search for lower electronic states, in our DFT code, 22 runs (576 atoms): 48 to 235 s each on one H100.", "relaxations with a learned potential, and not DFT, 11 runs (576 atoms): 3 to 16 s each on one shared H100.", "r²SCAN relaxation of the host after the guest has left, in the dipole's cell, with a search for lower electronic states, in our DFT code (576 atoms): 33 s on one H100.", "HSE06 single point of the defect in the dipole's cell, with a search for lower electronic states, in our DFT code, 3 runs (576 atoms): 57 to 62 s each on one H100.", "HSE06 single point of the host alone in the dipole's cell, with a search for lower electronic states, in our DFT code (576 atoms): 49 s on one H100.", "r²SCAN relaxation of carriers that the clean core traps, in the dipole's cell, with a search for lower electronic states, in our DFT code, 2 runs (576 atoms): 32 to 213 s each on one H100.", "HSE06 single point of carriers that the clean core traps, in the dipole's cell, with a search for lower electronic states, in our DFT code (576 atoms): 50 s on one H100.", "dielectric-dependent r²SCAN hybrid single point of the defect in the dipole's cell, with a search for lower electronic states, in our DFT code (576 atoms): 81 s on one H100.", "dielectric-dependent r²SCAN hybrid single point of the host alone in the dipole's cell, with a search for lower electronic states, in our DFT code (576 atoms): 77 s on one H100.", "r²SCAN relaxation of the host alone in the perfect supercell, with a search for lower electronic states, in our DFT code (576 atoms): 24 s on one H100.", "r²SCAN relaxation of the defect in the perfect supercell, with a search for lower electronic states, in our DFT code, 7 runs (576 atoms): 35 to 195 s each on one H100.", "HSE06 single point of the defect in the perfect supercell, with a search for lower electronic states, in our DFT code, 5 runs (576 atoms): 56 to 486 s each on one H100.", "HSE06 single point of the host alone in the perfect supercell, with a search for lower electronic states, in our DFT code (576 atoms): 50 s on one H100.", "dielectric-dependent r²SCAN hybrid single point of the defect in the perfect supercell, with a search for lower electronic states, in our DFT code (576 atoms): 97 s on one H100.", "dielectric-dependent r²SCAN hybrid single point of the host alone in the perfect supercell, with a search for lower electronic states, in our DFT code (576 atoms): 72 s on one H100."]}